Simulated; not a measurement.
{"formula": "Mn4Co11Ga5", "space_group": "R-3m", "property": "relaxed structure and formation energy", "method": {"name": "r²SCAN", "program": "dft", "known_error": "On magnetic metals in our tests, it missed measured formation enthalpies by 0.08 eV per atom and volumes by 2% on average. Its competing phases and elements may have used one too. Put on one zero, their energies agreed within 0.13 meV per atom in nine of ten, but about one magnetic run in fifty ended in another state."}, "notes": ["A learned potential took the relaxation's first steps, and DFT finished it. No distortion of lower symmetry was looked for, except any that an order of spins or orbitals brings, so the crystal may be unstable against one.", "The hull is built from a list of measured and predicted phases of these elements, in the same method. Most of those were relaxed by a learned potential and then loosely by DFT, which in a few left the potential's cell as it was.", "In our tests the cohesive energies of 22 transition metals missed by 0.4 eV per atom on average, and a compound carries its elements' errors in proportion.", "The states at the Fermi level are averaged over about 0.1 eV.", "A label such as Mn1 counts that element's sites, in the structure's order.", "The formation energy is relative to antiferromagnetic δ-Mn (lower in r²SCAN than its usual form), ferromagnetic fcc Co (lower in r²SCAN than its usual form) and α-Ga.", "Our list of phases has no other structure of this formula, so none was compared.", "r²SCAN puts the magnetic metals Cr, Fe and Co too low in energy beside many of their compounds, so one that has been made can seem unstable, most of all where that element is among its competing phases. In our tests, the formation energies of CoSb, Co₂P, Zr₂Co, HfCo₂, FeGe, FeSi and Cr₃Si lay about 0.1 to 0.2 eV per atom above measured ones, but those of Pt's alloys with Cr or Fe (CrPt₃, FePt, FePt₃ and Fe₃Pt) lay about as far below.", "r²SCAN can give a metal moments that are too large, or that the real one lacks, and can choose the wrong order."], "caution": "Some of these results are doubtful; see the notes after them.", "values": {"formation_energy_eV_per_atom": -0.213, "energy_above_hull_meV_per_atom": 0, "cohesive_energy_eV_per_atom": 4.17, "band_gap_eV": 0.0, "states_at_fermi_level_per_eV_per_atom": 0.44, "unenhanced_sommerfeld_coefficient_mJ_per_K2_per_mol_of_atoms": 1.03, "density_g_per_cm3": 8.73, "volume_Å3_per_atom": 11.57, "magnetic_order": "antiferromagnetic", "kind_of_order_is_decided_in_this_method": false, "net_moment_μB_per_formula_unit": 0.0, "dimensions_of_bonding": 3, "is_polar": false, "nearest_neighbours_Å": {"Co–Co": 2.41, "Co–Ga": 2.42, "Mn–Co": 2.42}, "neighbours": {"Mn1 and Mn2": "8 Co at 2.42 to 2.52 Å and 6 Ga at 2.82 to 2.88 Å", "Co1": "8 Co (2 at 2.41 and 6 at 2.45 Å) and 6 Ga at 2.88 Å", "Co2": "7 Co (1 at 2.41, 3 at 2.85 and 3 at 2.88 Å), 4 Ga (3 at 2.43 and 1 at 2.51 Å) and 3 Mn at 2.49 Å", "Co3": "4 Ga (3 at 2.45 and 1 at 2.53 Å), 4 Mn (1 at 2.49 and 3 at 2.50 Å) and 6 Co (3 at 2.81 and 3 at 2.86 Å)", "Co4 and Co6": "4 Mn at 2.42 to 2.49 Å, 4 Ga at 2.42 to 2.48 Å and 6 Co at 2.86 to 2.88 Å", "Co5": "9 Co (3 at 2.45, 3 at 2.79 and 3 at 2.85 Å), 4 Ga (1 at 2.46 and 3 at 2.50 Å) and 1 Mn at 2.52 Å", "Ga1": "8 Co (6 at 2.45 and 2 at 2.46 Å) and 6 Mn at 2.88 Å", "Ga2": "8 Co at 2.46 to 2.53 Å and 6 Mn (3 at 2.83 and 3 at 2.84 Å)", "Ga3": "11 Co (8 at 2.42 to 2.50 and 3 at 2.88 Å) and 3 Mn at 2.82 Å"}, "shortest_distances_of_other_pairs_Å": {"Ga–Ga": 3.98, "Mn–Mn": 3.99}, "lowest_mixture_of_other_formulas": [{"formula": "Mn2Co5Ga3", "space_group": "R-3m", "share_of_atoms": 0.5, "formation_energy_eV_per_atom": -0.221, "structure_is_by_analogy": true}, {"formula": "MnCo4Ga", "space_group": "P3m1", "share_of_atoms": 0.3, "formation_energy_eV_per_atom": -0.163, "structure_is_from": "our own calculations"}, {"formula": "Co2MnGa", "space_group": "Fm-3m", "share_of_atoms": 0.2, "formation_energy_eV_per_atom": -0.223, "structure_is_from": "the Materials Project"}], "energy_above_that_mixture_meV_per_atom": -9}, "structure": {"cell": {"a": 4.027, "c": 49.417}, "sites": [["Mn", "6c", 0, 0, 0.2011], ["Mn", "6c", 0, 0, 0.3999], ["Co", "3a", 0, 0, 0], ["Co", "6c", 0, 0, 0.0488], ["Co", "6c", 0, 0, 0.1508], ["Co", "6c", 0, 0, 0.25], ["Co", "6c", 0, 0, 0.3488], ["Co", "6c", 0, 0, 0.4502], ["Ga", "3b", 0, 0, 0.5], ["Ga", "6c", 0, 0, 0.0996], ["Ga", "6c", 0, 0, 0.299]], "relaxed_in": "r²SCAN", "before_relaxation": {"source": "a guess, made by putting other elements into another crystal's structure, and relaxing or resizing it with learned potentials", "space_group": "R-3m", "cell": {"a": 4.028, "c": 49.36}, "sites": [["Mn", "6c", 0, 0, 0.1999], ["Mn", "6c", 0, 0, 0.4001], ["Co", "3a", 0, 0, 0], ["Co", "6c", 0, 0, 0.0487], ["Co", "6c", 0, 0, 0.15], ["Co", "6c", 0, 0, 0.2496], ["Co", "6c", 0, 0, 0.3488], ["Co", "6c", 0, 0, 0.4502], ["Ga", "3b", 0, 0, 0.5], ["Ga", "6c", 0, 0, 0.0999], ["Ga", "6c", 0, 0, 0.2987]]}}, "notes_on_the_results": {"notes": ["The relaxed crystal is itself among the listed phases, one built by analogy with a form of CrMn₄Co₁₀Ga₅.", "The magnetic order is undecided, since the lowest states are too close to rank with confidence."]}, "run_times": {"relaxation_and_ground_state": ["The learned potential PET-OMat, first guess at the structure, which DFT may not use (20 atoms): 9 s on 4 vCPUs (Intel Xeon).", "r²SCAN single point (20 atoms, 49 k-points, spin-polarised): 22 s on 4 vCPUs (AMD EPYC).", "r²SCAN single point, 12 runs (spin-polarised): from 14 s (20 atoms, 200 k-points, light settings) to 2.8 min (80 atoms, 100 k-points, light settings) on 16 vCPUs (AMD EPYC), summing to 7.8 min.", "r²SCAN relaxation, 4 runs (spin-polarised): from 21 s (20 atoms, 196 k-points, 5 steps) to 3.6 min (80 atoms, 48 k-points, 6 steps) on 16 vCPUs (AMD EPYC), summing to 5.9 min.", "r²SCAN single point, 31 runs (spin-polarised, light settings): from 33 s to 7.3 min (both of those: 20 atoms, 200 k-points) on 16 vCPUs (AMD EPYC), summing to 99 min.", "r²SCAN single point, 15 runs (40 atoms, 100 k-points, spin-polarised, light settings): 5.5 to 24 min each on 32 vCPUs, summing to 2.7 h.", "r²SCAN single point, with its SCF unconverged, 14 runs (40 atoms, 100 k-points, spin-polarised, light settings): 4.5 to 13 min each on 16 vCPUs (AMD EPYC), summing to 91 min.", "r²SCAN single point with band energies (40 atoms, 256 k-points, bands at 60 k-points, spin-polarised): 2.1 min on 16 vCPUs (AMD EPYC).", "Together these used 140 vCPU-hours."]}}